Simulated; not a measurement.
{"formula": "CrTeSe4", "space_group": "C2/m", "property": "altermagnetism and spin splitting", "method": {"name": "r²SCAN+rVV10", "program": "dft", "known_error": "Its classing of a given order agreed with a second analysis for all 137 antiferromagnets in our tests, so it is as sure as the calculated order and structure."}, "notes": ["The values leave out spin–orbit coupling.", "The remaining notes are on the crystal's structure and ground state.", "r²SCAN+rVV10 can give a metal moments that are too large, or that the real one lacks, and can choose the wrong order."], "caution": "The crystal's structure or ground state is in some doubt; see the notes after the results.", "structure": {"cell": {"a": 13.38, "b": 3.734, "c": 6.553, "beta": 117.47}, "sites": [["Cr", "2a", 0, 0, 0], ["Te", "2d", 0, 0.5, 0.5], ["Se", "4i", 0.1307, 0, 0.8179], ["Se", "4i", 0.38, 0, 0.7372]], "relaxed_in": "r²SCAN+rVV10", "starting_structure": "a calculated one from the Alexandria database"}, "values": {"is_altermagnet": false, "largest_spin_moment_within_a_sphere_μB": 2.74}, "ground_state": {"method": "r²SCAN+rVV10", "program": "dft", "energy_above_hull_meV_per_atom": 19, "magnetic_order": "antiferromagnetic", "kind_of_order_is_decided_in_this_method": false}, "notes_on_the_results": {"notes": ["In the calculated order, spins are parallel out to 6.55 Å, and opposed in all of the Cr–Cr pairs at 6.95 Å and in all at 7.12 Å. The real crystal's pattern can be another.", "It isn't an altermagnet, since a translation takes one spin's atoms to the other's, which makes the two spins' bands the same at every k-point. None of the orders that were searched is one.", "The remaining notes are on the crystal's structure and ground state.", "Another structure of this formula, one from Alexandria in space group P2/m, lies 5 meV per atom below the crystal.", "The magnetic order is undecided, since the lowest states are too close to rank with confidence.", "The ground state's bands, in r²SCAN+rVV10, touch or overlap only slightly, and that functional can close a real gap."]}}